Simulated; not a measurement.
{"formula": "Rb2LiPuBr5", "space_group": "Cmc2_1", "property": "band gap", "method": {"name": "HSE06, without phonons or spin–orbit coupling", "program": "dft", "known_error": "We have no test on such magnets, and in our tests on four magnetic dioxides of actinides HSE06 missed the measured gap by 0.3 eV on average."}, "notes": ["HSE06 with spin–orbit coupling isn't set up here for magnets.", "Spin–orbit coupling, which is left out, splits a partly filled f shell, and may change this gap markedly.", "Coordinates of k are in the reciprocal axes of the conventional cell.", "The remaining notes are on the crystal's structure and ground state.", "A partly filled 5f shell has several states in r²SCAN, and a calculation can end in one that is up to 0.1 eV per atom above the lowest, with another gap and another ranking of the magnetic orders. In our tests, r²SCAN's volumes for metals with moments on plutonium ran from 6% too small to 10% too large. In our tests, r²SCAN put plutonium's dihalides, Pu₂Cl₅ and Pu₂Br₅ 50 to 150 meV per atom below mixtures of the metal and the trihalide. That is doubtful, since a study of the phase diagram of Pu and PuCl₃ found no lower chloride (Los Alamos report LADC-5728).", "The ground state's moments on plutonium are the spins alone, without the orbital moments that spin–orbit coupling brings. The real moments on plutonium, and their order, may be quite different, and in many such metals they vanish.", "DFT can miss strong correlation in the 5f bands of plutonium, so the real states at the Fermi level may be quite different.", "Without a U, r²SCAN+rVV10 can turn an insulating oxide or halide with moments into a metal.", "r²SCAN+rVV10 can give a metal moments that are too large, or that the real one lacks, and can choose the wrong order."], "caution": "The crystal's structure or ground state is in some doubt; see the notes after the results.", "values": {"band_gap_eV": 1.12, "gap_type": "direct", "valence_top_at": "zone-boundary point k = (0, 1, 0)", "conduction_bottom_at": "zone-boundary point k = (0, 1, 0)", "least_direct_gap_eV": 1.12, "band_gap_with_spin_orbit_eV": null}, "structure": {"cell": {"a": 4.404, "b": 19.143, "c": 14.008}, "sites": [["Rb", "4a", 0, 0.1088, 0], ["Rb", "4a", 0, 0.1308, 0.363], ["Li", "4a", 0, 0.4539, 0.2575], ["Pu", "4a", 0, 0.1988, 0.6666], ["Br", "4a", 0, 0.0418, 0.6667], ["Br", "4a", 0, 0.2911, 0.0216], ["Br", "4a", 0, 0.3167, 0.3148], ["Br", "4a", 0, 0.3523, 0.6796], ["Br", "4a", 0, 0.5067, 0.4149]], "relaxed_in": "r²SCAN+rVV10", "starting_structure": "a calculated one from the Alexandria database"}, "ground_state": {"method": "r²SCAN+rVV10", "program": "dft", "energy_above_hull_meV_per_atom": 14, "band_gap_eV": 0.0, "band_gap_with_spin_orbit_eV": 0.0, "magnetic_order": "ferromagnetic", "kind_of_order_is_decided_in_this_method": false}, "notes_on_the_results": {"notes": ["Both edges belong to the majority spin.", "The valence bands are as high at Γ, to within 0.01 eV.", "The structure was relaxed as a metal's, since r²SCAN+rVV10 leaves it no gap.", "The remaining notes are on the crystal's structure and ground state.", "The magnetic order is undecided, since the lowest states are too close to rank with confidence."]}, "run_times": {"this_property": ["HSE06 single point with band energies, 2 runs (18 atoms, 24 k-points, bands at 7 k-points, spin-polarised): 9.8 to 16 min each on 32 vCPUs.", "PBEsol+U single point, 2 runs (18 atoms, 5 k-points, spin-polarised): 22 to 75 s each on 4 vCPUs (Intel Xeon).", "PBEsol+U search for the lowest filling of the orbitals (18 atoms, 5 k-points, spin-polarised, light settings): 52 s on 4 vCPUs (Intel Xeon).", "Together these used 14 vCPU-hours."]}}